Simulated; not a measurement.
{"formula": "Rb3Pb2NiF9", "space_group": "P-3m1", "property": "Bader charges", "method": {"name": "r²SCAN+U (U = 2.4 eV on Ni), with Bader's analysis of the density", "program": "our DFT code", "known_error": "In our tests on over 100 crystals, our DFT code's and VASP's mean charges of an element differed by 0.01 e in the median, and by about 0.3 e at most, in perchlorates, where our DFT code's match a calculation with all the electrons."}, "notes": ["A Bader charge is not an oxidation state: in a salt it's usually smaller, and in an alloy it also counts how the atoms share the space.", "Our own script averages the atoms' charges, and gives any maximum of the density on a bond between two like atoms of a non-metal or metalloid to those atoms.", "The values leave out spin–orbit coupling.", "The remaining notes are on the crystal's structure and ground state.", "In our tests on five chlorides and bromides, the gap in r²SCAN with a U was up to 1.5 eV too narrow. We have tested no fluoride, whose gap may be several eV too narrow.", "With spin–orbit coupling a gap in r²SCAN+U is usually too narrow, so it needn't be nearer the real one than the gap without.", "r²SCAN+U can choose the wrong magnetic order, or give one to a crystal that really has none."], "caution": "The crystal's structure or ground state is in some doubt; see the notes after the results.", "values": {"mean_charges_e": {"Rb": 0.91, "Pb": 1.58, "Ni": 1.49, "F": -0.82}, "mean_basin_volumes_Å3": {"Rb": 27.2, "Pb": 20.4, "Ni": 8.8, "F": 16.4}}, "structure": {"cell": {"a": 6.408, "c": 7.836}, "sites": [["Rb", "1a", 0, 0, 0], ["Rb", "2d", "1/3", "2/3", 0.3377], ["Pb", "2d", "1/3", "2/3", 0.8101], ["Ni", "1b", 0, 0, 0.5], ["F", "3e", 0.5, 0, 0], ["F", "6i", 0.1478, 0.8522, 0.6488]], "relaxed_in": "r²SCAN+U (U = 2.4 eV on Ni)", "starting_structure": "a calculated one from the Alexandria database"}, "ground_state": {"method": "r²SCAN+U", "program": "our DFT code", "energy_above_hull_meV_per_atom": 42, "magnetic_order": "antiferromagnetic"}, "notes_on_the_results": {"notes": ["The remaining notes are on the crystal's structure and ground state.", "The ground state's band edges weren't searched for again with spin–orbit coupling, so its gap with that may be too wide."]}, "run_times": {"this_property": ["Our DFT code, r²SCAN+U single point with Bader charges (30 atoms, 72 k-points, spin-polarised): 83 s on 16 vCPUs (Intel Xeon)."]}}